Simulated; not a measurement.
{"formula": "Sr3GeS4", "space_group": "Pmn2_1", "property": "spontaneous polarisation and its reversal", "method": {"name": "r²SCAN+rVV10, by the Berry phase along a path from a relaxed non-polar structure, at 0 K", "program": "The DFT code, with our own scripts for that structure, the path, the branch and the barrier", "known_error": "In our tests on 22 ferroelectric phases, the polarisation at 0 K was typically 28% from the one measured at finite temperature and usually too high, by half or more in all five with barriers under 5 meV per atom. At worst it was 6.6 times the measured one in SrBi₂Ta₂O₉ and 3.5 times in Sn₂P₂S₆, or 1.9 and 2.3 times other published values, which we took up only after seeing those misses. No measurement tests the barrier or the field."}, "notes": ["The polarisation is the change from the reference, a non-polar structure halfway to the reversed crystal, on the one branch that the Berry phase follows over 6 points of a path from there to the crystal, which are interpolated and not relaxed. It is the charge that this route carries, and one that moves other atoms, or turns whole molecules, can give another size or the opposite sign.", "The reference was relaxed with its symmetry held, and is given with its own axes, origin and order of sites.", "The shifts of the crystal's sites run from the reference to the crystal, and are measured from the mean of the S atoms.", "The reference is the top of the path. Another route could be easier.", "The ideal field comes from the path's steepest slope of the energy against the polarisation, with the whole crystal turning over at once. Real crystals switch at far lower fields, by moving the walls between domains, if they don't break down first.", "References were sought only in the crystal's primitive cell. An antipolar order that needs a larger cell wasn't tried, and could lie far lower, even below the crystal.", "The remaining notes are on the crystal's structure and ground state.", "The gap in r²SCAN+rVV10 is typically 20 to 30% too narrow, by our tests."], "structure": {"cell": {"a": 11.847, "b": 5.963, "c": 5.966}, "sites": [["Sr", "2a", 0, 0.2444, 0], ["Sr", "4b", 0.2499, 0.249, 0.4967], ["Ge", "2a", 0, 0.7767, 0.4672], ["S", "2a", 0, 0.1764, 0.4975], ["S", "2a", 0, 0.7471, 0.068], ["S", "4b", 0.2487, 0.7496, 0.4949]], "relaxed_in": "r²SCAN+rVV10", "starting_structure": "a calculated one from the Alexandria database"}, "values": {"spontaneous_polarisation_μC_per_cm2": 17.1, "switching_barrier_upper_bound_meV_per_atom": 26.2, "polar_well_depth_upper_bound_meV_per_atom": 26.2, "ideal_switching_field_upper_bound_MV_per_cm": 15.7, "its_components_along_the_axes_μC_per_cm2": {"c": -17.1}, "quanta_between_branches_μC_per_cm2": {"c": 22.7}, "shifts_along_the_polarisation_Å": {"Sr1": 0.08, "Sr2": 0.1, "Ge": 0.28, "S1": 0.1, "S2": -0.32, "S3": 0.11}, "reference_band_gap_eV": 1.75, "reference_energy_above_the_crystal_meV_per_atom": 26.2, "reference_structure": {"space_group": "Pmmn", "origin_choice": 2, "cell": {"a": 5.916, "b": 11.802, "c": 5.965}, "sites": [["Sr", "2a", 0.25, 0.25, 0.2447], ["Sr", "4e", 0.25, 0.0019, 0.7509], ["Ge", "2b", 0.25, 0.75, 0.2187], ["S", "2a", 0.25, 0.25, 0.7471], ["S", "2b", 0.25, 0.75, 0.8246], ["S", "4e", 0.25, 0.5055, 0.2502]]}}, "ground_state": {"method": "r²SCAN+rVV10", "program": "dft", "energy_above_hull_meV_per_atom": 56, "magnetic_order": "none"}, "notes_on_the_results": {"notes": ["The path has a gap at every point that was calculated.", "Another reference, in space group I4/mmm, lies 61.6 meV per atom above the crystal. Its unrelaxed path's barrier is 61.6 meV per atom. It gives the same polarisation."]}, "run_times": {"this_property": ["r²SCAN+rVV10 relaxation, 3 runs (16 atoms): from 12 s (32 k-points, 5 steps) to 15 s (24 k-points, 6 steps) on 16 vCPUs (Intel Xeon), summing to 40 s.", "r²SCAN+rVV10 single point (16 atoms, 100 k-points): 8 s on 16 vCPUs (AMD EPYC).", "r²SCAN+rVV10 single point (8 atoms, 200 k-points): 10 s on 4 vCPUs (Intel Xeon).", "r²SCAN+rVV10 single point with band energies (16 atoms, 24 k-points, bands at 57 k-points): 9 s on 16 vCPUs (AMD EPYC).", "r²SCAN+rVV10 single point with band energies, 5 runs: from 7 s (8 atoms, 75 k-points, bands at 5 k-points) to 32 s (16 atoms, 24 k-points, bands at 17 k-points) on 4 vCPUs (Intel Xeon), summing to 80 s.", "r²SCAN+rVV10 single point with Berry-phase polarisation, 10 runs (16 atoms, 108 k-points): 9 to 19 s each on 16 vCPUs, summing to 2.5 min.", "r²SCAN+rVV10 single point with Berry-phase polarisation (16 atoms, 108 k-points): 29 s on 4 vCPUs (Intel Xeon).", "Together these used 63 vCPU-minutes."]}}